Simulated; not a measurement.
{"molecule": "MoCl3(PMe3)2", "what": "The cross section and rate for the ionisation of trichlorobis(trimethylphosphine)molybdenum by electrons, with its polarisability, in the gas", "formula": "C6H18Cl3MoP2", "ligands": {"PMe3": "trimethylphosphine"}, "about": "Each species is calculated as one molecule in vacuum, in its lowest form found. Molecules are chosen to fill series, and some have never been made.", "series": ["The ions of MoClₙ(PMe3)2, in the gas", "The ions of MoCl3(PMe3)ₙ, in the gas"], "method": {"structure": "The lowest form found of the neutral, a quartet, from starts that the learned potential OrbMol-v2 proposed. It was relaxed in ωB97X-D3(BJ), in PySCF.", "cross_section": "The binary-encounter-Bethe (BEB) model of Kim and Rudd (Phys. Rev. A 50, 3954), a formula with no fitted constant, on the binding and kinetic energies of Hartree–Fock orbitals from PySCF 2.15.1. Those are in def2-TZVP. The level with the largest share (84%) of the orbital that ωB97X-D3(BJ)'s ion lacks is moved to ωB97M-V's vertical ionisation energy, as is any that lies above that, and the others keep Hartree–Fock's energies, which are often too deep. The rates depend strongly on those levels, so they're rougher than the peak. It's the total over all the ions that a collision gives, but leaves out excitation followed by autoionisation. Orbitals of like energies are listed together. Atoms beyond Ne have that basis uncontracted, and SBKJC core potentials, after Huo and Kim (Chem. Phys. Lett. 319, 576). Ionisation from those cores is left out.", "on_G₀W₀'s_levels": "The same sum, on ωB97X-D3(BJ)'s orbitals in that basis, with their binding energies from PySCF's G₀W₀ (density-fitted, by analytic continuation), and with no level moved. Each estimates a band of the photoelectron spectrum, without spin–orbit coupling, though beyond about 20 eV a real band often breaks up into satellites. Levels that DFT puts deeper than 40 eV only keep DFT's energies, and are marked so. A level's make-up is Löwdin's, in the free atoms' orbitals. Each spin has levels of its own, which only roughly stand for the ion's multiplets.", "dipole_and_polarisability": "ωB97M-V without its VV10 term, in PySCF, with all electrons in x2c-TZVPPall and diffuse functions. The polarisability is the electronic part alone, from the dipole in small static fields."}, "checks_against_measurements": ["On 1 measured peak cross section of a transition metal's compound, BEB on Hartree–Fock's levels is off by 0.30 Å² (2.0%), but that is too few to judge. BEB on G₀W₀'s levels is off by 9.7%.", "The rates, and the cross sections away from the peak, aren't checked.", "On 23 measured first photoelectron bands of transition metals' compounds (mostly closed shells), G₀W₀ is off by a mean of 0.25 eV (2.6%) and at most 0.7 eV, which passes the limit of 5% that was set beforehand. Their deeper levels aren't checked.", "On 16 measured polarisabilities (of hydrides, halides, three metallocenes and OsO4), ωB97M-V is off by a mean of 0.31 Å³ (3.6%), which passes the limit of 6% that was set beforehand, as do its trends. It had no case like this one, so this counts as unchecked."], "vertical_ionisation_energy_eV": {"ωB97M-V": 6.94, "PBE0-D3(BJ)": 6.74, "r²SCAN-D4": 6.54, "B2GP-PLYP-D3(BJ)": 6.68}, "Hartree–Fock_orbitals_[binding_eV,kinetic_eV,electrons]": [[9.3, 43.4, 1, "moved to the ionisation energy"], [9.7, 41.6, 1], [10.0, 36.9, 1], [10.2, 24.8, 3], [10.6, 24.1, 2], [11.1, 23.1, 1], [11.4, 22.8, 2], [11.7, 24.6, 5], [11.9, 22.3, 1], [12.0, 29.1, 1], [12.4, 25.9, 1], [12.7, 35.4, 1], [12.9, 27.5, 1], [13.2, 22.9, 1], [13.3, 32.6, 2], [13.5, 23.6, 1], [13.6, 28.9, 5], [13.9, 31.9, 3], [15.4, 27.6, 4], [15.9, 26.3, 8], [16.7, 24.1, 6], [17.1, 23.4, 4], [17.5, 21.9, 2], [20.6, 22.6, 4], [26.4, 33.4, 8], [27.3, 15.7, 4], [27.7, 15.1, 2], [29.0, 24.2, 4], [48.1, 50.5, 3], [53.6, 49.8, 3], [80.1, 33.2, 1], [84.3, 32.6, 1], [306.1, 435.9, 12]], "BEB_cross_section_Å²": {"8 eV": 0.134, "10 eV": 0.408, "12 eV": 1.66, "15 eV": 5.74, "20 eV": 14.3, "30 eV": 26.5, "50 eV": 36.3, "70 eV": 38.1, "100 eV": 36.7, "200 eV": 28.6, "500 eV": 16.5, "1000 eV": 9.94}, "its_peak": {"eV": 71, "Å²": 38.1}, "BEB_rate_coefficient_for_Maxwellian_electrons_m³_per_s": {"kT = 2 eV": {"value": 1.1e-15, "with_the_methods'_highest_and_lowest_ionisation_energies": [1.1e-15, 1.3e-15]}, "kT = 3 eV": {"value": 8.3e-15, "with_the_methods'_highest_and_lowest_ionisation_energies": [8.3e-15, 8.7e-15]}, "kT = 5 eV": {"value": 5.2e-14, "with_the_methods'_highest_and_lowest_ionisation_energies": [5.2e-14, 5.3e-14]}, "kT = 10 eV": {"value": 2.7e-13, "with_the_methods'_highest_and_lowest_ionisation_energies": [2.7e-13, 2.7e-13]}}, "on_G₀W₀'s_levels": {"G₀W₀_levels_[binding_eV,kinetic_eV,electrons,make-up]": [[7.0, 48.3, 1, "57% Mo 4d, 41% Cl 3p"], [7.5, 46.9, 1, "56% Mo 4d, 40% Cl 3p"], [8.0, 44.4, 1, "57% Mo 4d, 37% Cl 3p"], [9.3, 25.0, 2, "80% Cl 3p"], [9.4, 25.4, 1, "60% Cl 3p, 23% P 3p"], [9.6, 25.1, 1, "98% Cl 3p"], [9.9, 23.7, 1, "87% Cl 3p"], [10.2, 23.1, 1, "84% Cl 3p"], [10.5, 24.4, 4, "80% Cl 3p"], [10.7, 25.6, 3, "79% Cl 3p"], [10.7, 27.7, 1, "36% P 3p"], [10.9, 22.2, 1, "85% Cl 3p"], [11.1, 29.6, 1, "30% P 3p, 24% Mo 4d"], [11.3, 28.5, 3, "56% Cl 3p, 30% Mo 4d"], [11.7, 28.6, 1, "46% Cl 3p, 27% Mo 4d"], [12.0, 23.6, 1, "71% Cl 3p"], [12.3, 25.1, 1, "60% Cl 3p"], [12.6, 29.5, 7, "58% C 2p"], [12.8, 29.4, 1, "57% C 2p"], [14.3, 28.2, 4, "59% C 2p, 38% H 1s"], [14.8, 26.7, 8, "59% C 2p, 35% H 1s"], [15.4, 24.3, 6, "57% C 2p, 28% H 1s"], [15.8, 23.6, 4, "56% C 2p, 30% H 1s"], [16.2, 22.0, 2, "55% C 2p, 28% H 1s"], [18.5, 23.6, 4, "36% C 2p, 26% P 3s"], [22.8, 16.0, 5, "89% Cl 3s"], [23.1, 15.2, 1, "83% Cl 3s"], [23.1, 34.1, 8, "51% C 2s, 34% H 1s"], [25.0, 23.8, 4, "40% C 2s, 24% P 3s"], [44.1, 50.2, 3, "98% Mo 4p", "DFT's"], [46.4, 50.0, 3, "98% Mo 4p", "DFT's"], [71.4, 33.3, 1, "97% Mo 4s", "DFT's"], [73.3, 33.1, 1, "97% Mo 4s", "DFT's"], [280.1, 435.5, 12, "99% C 1s", "DFT's"]], "BEB_cross_section_Å²": {"8 eV": 0.163, "10 eV": 0.998, "12 eV": 3.58, "15 eV": 9.31, "20 eV": 19.8, "30 eV": 33.8, "50 eV": 43.9, "70 eV": 45.1, "100 eV": 42.9, "200 eV": 32.9, "500 eV": 18.7, "1000 eV": 11.2}, "its_peak": {"eV": 66, "Å²": 45.2}, "BEB_rate_coefficient_for_Maxwellian_electrons_m³_per_s": {"kT = 2 eV": 2e-15, "kT = 3 eV": 1.3e-14, "kT = 5 eV": 7.5e-14, "kT = 10 eV": 3.5e-13}, "agreement": "Its first level, at 7.03 eV, is 1% above ωB97M-V's vertical ionisation energy without its spin–orbit shift. Its peak is 19% above that on Hartree–Fock's levels, and its rate at kT = 3 eV is 61% above theirs."}, "in_ωB97M-V": {"dipole_moment_D": 8.36, "mean_polarisability_Å³": 31.3}, "atoms_in_ωB97X-D3(BJ)_Å": "Mo 0.000 0.000 0.000; Cl -0.359 1.029 -2.109; Cl 0.317 -0.380 2.323; Cl -1.893 -1.398 -0.168; C 1.055 -3.315 0.335; P 1.279 -1.879 -0.739; C 3.078 -1.660 -0.835; C 0.784 -2.408 -2.395; H -0.018 -3.542 0.381; H 1.616 -4.181 -0.049; H 1.393 -3.056 1.347; H 3.465 -1.421 0.165; H 3.561 -2.580 -1.198; H 3.314 -0.835 -1.521; H 1.336 -3.309 -2.701; H -0.296 -2.607 -2.377; H 0.967 -1.587 -3.102; C 0.974 3.202 0.861; P 1.822 1.709 0.261; C 2.716 2.290 -1.209; C 3.135 1.446 1.486; H 0.211 3.497 0.125; H 0.478 2.969 1.815; H 1.678 4.034 1.009; H 1.986 2.552 -1.986; H 3.342 3.162 -0.964; H 3.359 1.487 -1.596; H 3.723 2.365 1.630; H 2.678 1.135 2.435; H 3.807 0.645 1.146", "run_times": ["ωB97X-D3(BJ) relaxations of a neutral species, with its vibrations, and its single points in four functionals and with spin–orbit coupling, and its ions at that structure, its Hartree–Fock orbitals and its dipole in small fields, in PySCF (30 atoms): 7,273 s on 16 vCPUs (AMD EPYC).", "ωB97X-D3(BJ) single points of a neutral and its cation, with the neutral's Hartree–Fock orbitals and G0W0 levels, in PySCF (30 atoms): 1,618 s on 32 vCPUs (Intel Xeon)."]}